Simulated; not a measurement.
{"formula": "HfZr2Fe4As4", "space_group": "Pm", "property": "Bader charges", "method": {"name": "r²SCAN, with Bader's analysis of the density", "program": "our DFT code", "known_error": "In our tests on over 100 crystals, our DFT code's and VASP's mean charges of an element differed by 0.01 e in the median, and by about 0.3 e at most, in perchlorates, where our DFT code's match a calculation with all the electrons."}, "notes": ["Sites are numbered by element in the order of the structure's list, and are given only where an element's atoms differ by 0.05 e or more.", "A Bader charge is not an oxidation state: in a salt it's usually smaller, and in an alloy it also counts how the atoms share the space.", "Our own script averages the atoms' charges, and gives any maximum of the density on a bond between two like atoms of a non-metal or metalloid to those atoms.", "Electrons between the atoms, as in an electride, count as an atom's unless the density has a maximum there.", "The values leave out spin–orbit coupling.", "The remaining notes are on the crystal's structure and ground state.", "r²SCAN puts the magnetic metals Cr, Fe and Co too low in energy beside many of their compounds, so one that has been made can seem unstable, most of all where that element is among its competing phases.", "r²SCAN can give a metal moments that are too large, or that the real one lacks, and can choose the wrong order."], "values": {"mean_charges_e": {"Hf": 1.58, "Zr": 1.48, "Fe": 0.14, "As": -1.27}, "charges_of_unlike_sites_e": {"Zr1": 1.45, "Zr2": 1.5, "Fe1": 0.19, "Fe2": 0.18, "Fe3": 0.09, "Fe4": 0.08, "As1": -1.14, "As2": -1.07, "As3": -1.33, "As4": -1.55}, "mean_basin_volumes_Å3": {"Hf": 14.1, "Zr": 14.2, "Fe": 13.3, "As": 22.2}}, "structure": {"cell": {"a": 6.518, "b": 3.711, "c": 7.62, "beta": 89.78}, "sites": [["Hf", "1a", 0, 0, 0], ["Zr", "1a", 0.4914, 0, 0.843], ["Zr", "1b", 0.5865, 0.5, 0.4952], ["Fe", "1a", 0.4396, 0, 0.2279], ["Fe", "1a", 0.9191, 0, 0.6187], ["Fe", "1b", 0.1767, 0.5, 0.7201], ["Fe", "1b", 0.6712, 0.5, 0.1244], ["As", "1a", 0.2767, 0, 0.5204], ["As", "1a", 0.8181, 0, 0.3074], ["As", "1b", 0.2906, 0.5, 0.0545], ["As", "1b", 0.7988, 0.5, 0.8105]], "relaxed_in": "r²SCAN", "starting_structure": "a calculated one from the Open Quantum Materials Database"}, "ground_state": {"method": "r²SCAN", "program": "our DFT code", "energy_above_hull_meV_per_atom": 95, "magnetic_order": "antiferromagnetic"}, "run_times": {"this_property": ["Our DFT code, r²SCAN single point with Bader charges (22 atoms, 240 k-points, spin-polarised): 6.2 min on 16 vCPUs (Intel Xeon)."]}}